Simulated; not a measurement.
{"formula": "LaSb3O9", "space_group": "Cmcm", "property": "lattice thermal conductivity", "of": {"temperature_K": 300}, "method": {"name": "the phonons' Boltzmann equation with three-phonon, four-phonon and isotope scattering, and wave-like tunnelling between branches, on forces from r²SCAN", "program": "The DFT code, phono3py 4.13 and FourPhonon 1.3, with our own scripts for the force constants", "known_error": "In our test of r²SCAN near 300 K on 44 crystals that are bonded in three dimensions, it lay typically 13% above single crystals' measured values and 50% above polycrystals', and one in ten was off by a factor of 2."}, "notes": ["The conductivity is a mean over directions, for the perfect lattice as it is at 0 K, whether or not that survives to this temperature.", "The force constants were fitted to the forces in 54 randomly displaced supercells, with Born charges found by perturbation theory with r²SCAN.", "The strongest bonds set the cubic forces' share, which says little of a loosely held atom.", "The carriers' medians are weighted by the heat that each mode carries, and that of the free path needn't be the product of the other two. These medians follow whichever modes still carry the heat, so more scattering can raise them.", "Branches are counted from the lowest at each wavevector.", "The phonons' mesh has 210 wavevectors, and a listed mode's share of the heat is that of all its equivalent wavevectors together. The modes nearest Γ also stand for the longer waves that the mesh misses, so their shares, and those of the lowest frequencies, depend on the mesh.", "Tunnelling between branches is in the conductivity, and is left out of the shares of the heat and of the medians.", "The grains' walls are taken to scatter every phonon. The values by axis within one grain have the bulk crystal's tunnelling.", "An element's sites are numbered in the order in which the structure lists them.", "Wavevectors q are in the reciprocal axes of the conventional cell.", "The values leave out spin–orbit coupling.", "The remaining notes are on the crystal's structure and ground state.", "The gap in r²SCAN is typically 20 to 30% too narrow, by our tests."], "values": {"conductivity_W_per_m_K": 7.1, "conductivity_by_axis_W_per_m_K": {"a": 8.9, "b": 7.2, "c": 5.2}, "isotopically_pure_conductivity_W_per_m_K": 7.1, "conductivity_in_100_nm_grains_W_per_m_K": 4.7, "conductivity_by_axis_within_one_100_nm_grain_W_per_m_K": {"a": 5.8, "b": 4.5, "c": 3.8}, "frequency_below_which_heat_is_carried_in_100_nm_grains_cm-1": {"50%": 85, "90%": 265}, "percent_of_heat_by_the_lowest_three_branches_in_100_nm_grains": 38, "lattice_thermal_diffusivity_mm2_per_s": 3.1, "isochoric_heat_capacity_MJ_per_m3_K": 2.31, "heat_carriers": {"median_free_path_nm": 39, "median_speed_km_per_s": 2.8, "median_lifetime_ps": 12, "percent_of_heat_capacity_that_carries_half_the_heat": 1.0}, "frequency_below_which_heat_is_carried_cm-1": {"50%": 67, "90%": 194}, "percent_of_heat_by_frequency_cm-1": {"0 to 50": 36, "50 to 100": 35, "100 to 150": 12, "150 to 200": 7, "200 to 250": 2, "250 to 300": 3, "over 300": 5}, "percent_of_heat_by_branch": {"1": 19, "2": 19, "3": 15, "4": 3, "5": 4, "6": 5, "7 to 78": 33}, "modes_that_carry_the_most_heat": [{"branch": 2, "at": "q = (1/7, 0, 0)", "equivalent_wavevectors": 2, "frequency_cm-1": 20, "speed_km_per_s": 2.9, "lifetime_ps": 190, "percent_of_heat": 4.2}, {"branch": 3, "at": "q = (0, 1/5, 0)", "equivalent_wavevectors": 2, "frequency_cm-1": 49, "speed_km_per_s": 6.4, "lifetime_ps": 35, "percent_of_heat": 4.0}, {"branch": 3, "at": "q = (0, 1/5, 1/3)", "equivalent_wavevectors": 4, "frequency_cm-1": 46, "speed_km_per_s": 3.6, "lifetime_ps": 42, "percent_of_heat": 3.3}, {"branch": 1, "at": "q = (0, 1/5, 0)", "equivalent_wavevectors": 2, "frequency_cm-1": 20, "speed_km_per_s": 2.6, "lifetime_ps": 170, "percent_of_heat": 3.1}, {"branch": 3, "at": "q = (1/7, 0, 0)", "equivalent_wavevectors": 2, "frequency_cm-1": 49, "speed_km_per_s": 6.0, "lifetime_ps": 31, "percent_of_heat": 3.0}, {"branch": 2, "at": "q = (1/7, 0, 1/3)", "equivalent_wavevectors": 4, "frequency_cm-1": 47, "speed_km_per_s": 4.5, "lifetime_ps": 23, "percent_of_heat": 2.8}, {"branch": 7, "at": "q = (0, 1/5, 1/3)", "equivalent_wavevectors": 4, "frequency_cm-1": 79, "speed_km_per_s": 5.3, "lifetime_ps": 15, "percent_of_heat": 2.5}, {"branch": 2, "at": "q = (1/7, 1/5, 1/3)", "equivalent_wavevectors": 8, "frequency_cm-1": 51, "speed_km_per_s": 3.2, "lifetime_ps": 22, "percent_of_heat": 2.2}], "heat_capacity_weighted_anharmonic_linewidth_percent_of_frequency": 1.3, "cubic_forces_at_classical_thermal_displacements_percent_of_harmonic": 13, "four_phonon_percent_of_heat_carrying_phonons_scattering": 6, "tunnelling_percent_of_conductivity": 5}, "structure": {"cell": {"a": 6.556, "b": 8.894, "c": 11.816}, "sites": [["La", "4c", 0, 0.2552, 0.25], ["Sb", "4a", 0, 0, 0], ["Sb", "8f", 0, 0.3783, 0.5917], ["O", "4c", 0, 0.5607, 0.25], ["O", "8f", 0, 0.1638, 0.6151], ["O", "8f", 0, 0.3961, 0.074], ["O", "16h", 0.196, 0.112, 0.0984]], "relaxed_in": "r²SCAN", "starting_structure": "a measured one from the Crystallography Open Database"}, "ground_state": {"method": "r²SCAN", "program": "dft", "energy_above_hull_meV_per_atom": 0, "magnetic_order": "none"}, "notes_on_the_results": {"notes": ["The conductivity would be 6% higher without four-phonon scattering, and 1% lower in the relaxation-time approximation.", "Our own correction for the longest sound waves, which phono3py's mesh samples poorly, gives 14% of the conductivity.", "Tunnelling isn't calculated again for the mean values without four-phonon scattering, with one isotope of each element and in grains, but is held at 0.38 W/(m K).", "By the fitted force constants, the lowest optical mode at Γ is 55 cm⁻¹, moving the atoms mostly along a, with 78% of its kinetic energy on La and 19% on O; and the lowest mode of the waves that double the cell, at q = (0, 0, 1/2), is 25 cm⁻¹, moving the atoms mostly along a, with 47% of its kinetic energy on Sb (31% on Sb2 and 16% on Sb1), 27% on La and 26% on O (11% on O4). Under 40 cm⁻¹ the fit can be off by tens of cm⁻¹, and can hide a weak instability.", "A separate calculation of its harmonic spectrum, by frozen waves, found no imaginary mode at its own wavevectors.", "The remaining notes are on the crystal's structure and ground state.", "The crystal's relaxation began in space group P2_1/m with 26 atoms in the primitive cell, and ended within 0.03 Å of the higher symmetry of space group Cmcm."]}, "run_times": {"this_property": ["Drawing of randomly displaced supercells: 2 s on 4 vCPUs (AMD EPYC).", "r²SCAN single point, 19 runs: from 10 s (104 atoms, 2 k-points) to 44 s (130 atoms, 2×2×2 k-mesh) on 16 vCPUs, summing to 5.5 min.", "r²SCAN single point, 39 runs: from 12 s (78 atoms, 2 k-points) to 1.8 min (130 atoms, 2 k-points) on 4 vCPUs, summing to 24 min.", "r²SCAN DFPT permittivity and Born charges with their ground state (26 atoms, 48 k-points, further k-points of its own for the field's response): 70 s on 16 vCPUs (AMD EPYC).", "phono3py and FourPhonon, phonon Boltzmann transport with three-phonon scattering and randomly sampled four-phonon processes, after a fit of force constants to given forces (26 atoms, 210 three-phonon q-points): 3.9 min on 16 vCPUs (AMD EPYC).", "Together these used 4.4 vCPU-hours."]}}